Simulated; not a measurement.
{"formula": "AcZnAsO", "space_group": "P4/nmm", "property": "electric field gradients and quadrupole couplings", "method": {"name": "r²SCAN", "program": "dft", "known_error": "In our tests on 74 crystals, 83 quadrupole couplings of various elements lay typically 10% from the measured ones, and within 25% four times in five, though small ones can be far off."}, "notes": ["The gradients are for atoms at rest. Vzz is the tensor's principal value of largest size. A coupling is the size of eQVzz/h, for the isotope's tabulated quadrupole moment Q (Stone, IAEA, INDC(NDS)-0833, 2021).", "We haven't compared a gradient at Ac with measurement, so the known error doesn't cover it.", "The values leave out spin–orbit coupling.", "The remaining notes are on the crystal's structure and ground state.", "With spin–orbit coupling a gap in r²SCAN is usually too narrow, so it needn't be nearer the real one than the gap without."], "values": {"sites": {"Ac": {"Vzz_1e21_V_per_m2": 18.4, "asymmetry": 0.0}, "Zn": {"Vzz_1e21_V_per_m2": -0.53, "asymmetry": 0.0, "isotope": "67Zn", "quadrupole_coupling_size_MHz": 1.57, "highest_NQR_line_MHz": 0.472}, "As": {"Vzz_1e21_V_per_m2": -2.09, "asymmetry": 0.0, "Vzz_axis": "along c", "isotope": "75As", "quadrupole_coupling_size_MHz": 15.7, "highest_NQR_line_MHz": 7.84}, "O": {"Vzz_1e21_V_per_m2": 0.69, "asymmetry": 0.0, "isotope": "17O", "quadrupole_coupling_size_MHz": 0.429, "highest_NQR_line_MHz": 0.129}}}, "structure": {"origin_choice": 2, "cell": {"a": 4.181, "c": 9.337}, "sites": [["Ac", "2c", 0.25, 0.25, 0.3608], ["Zn", "2a", 0.75, 0.25, 0], ["As", "2c", 0.25, 0.25, 0.8393], ["O", "2b", 0.75, 0.25, 0.5]], "relaxed_in": "r²SCAN", "starting_structure": "a calculated one from the Open Quantum Materials Database"}, "ground_state": {"method": "r²SCAN", "program": "dft", "energy_above_hull_meV_per_atom": 0, "magnetic_order": "none"}, "notes_on_the_results": {"notes": ["By Löwdin's projections, As's p orbital along the axis of Vzz holds 1.49 electrons, and the two across it 1.45 each on average. These counts move charge from anions to cations, so they compare only between sites with like neighbours, and to about 0.03 electron. In our tests an imbalance of under 0.2 electron followed the gradient poorly.", "The remaining notes are on the crystal's structure and ground state.", "At its size, the gap in r²SCAN is typically 20 to 40% too narrow, by our tests, and can be under half the real one."]}, "run_times": {"this_property": ["r²SCAN single point with electric field gradients (8 atoms, 256 k-points): 26 s on 4 vCPUs (Intel Xeon).", "r²SCAN single point (8 atoms, 256 k-points): 28 s on 4 vCPUs (Intel Xeon).", "Together these used 3.6 vCPU-minutes."]}}